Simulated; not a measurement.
{"formula": "Sr2YAg5S6", "space_group": "C2/m", "property": "self-trapping of a carrier as a small polaron", "of": {"carrier": "electron"}, "method": {"name": "r²SCAN supercell at one k-point, searched from several distortions in PBEsol, with the carrier's self-interaction avoided by taking its energy from an orbital of the distorted, neutral cell and its forces from a run with a twentieth of it", "program": "VASP 6.6.1, with our DFT code for the permittivities", "known_error": "In 34 cases in oxides and halides, of which only three were free holes, it agreed with measurement on whether a carrier traps itself."}, "notes": ["A starting distortion around a single atom was calculated for Ag and Y, and for no other element.", "Only a few of the crystal's bonds and sites were distorted, so a trap elsewhere isn't ruled out.", "The remaining notes are on the crystal's structure and ground state.", "r²SCAN puts Cu's and Ag's filled d levels too high, so such a compound's gap is typically 0.6 to 1.1 eV too narrow, and can close."], "values": {"trapping_energy_eV": 0.0}, "structure": {"cell": {"a": 13.724, "b": 4.048, "c": 11.226, "beta": 96.6}, "sites": [["Ag", "2a", 0, 0, 0], ["Ag", "4i", 0.0122, 0, 0.2509], ["Ag", "4i", 0.3479, 0, 0.0415], ["Sr", "4i", 0.2568, 0, 0.6953], ["Y", "2d", 0, 0.5, 0.5], ["S", "4i", 0.1289, 0, 0.4504], ["S", "4i", 0.1579, 0, 0.1135], ["S", "4i", 0.3998, 0, 0.271]], "relaxed_in": "r²SCAN", "starting_structure": "a calculated one, made by putting other elements into a structure from the Materials Project or the Crystallography Open Database and relaxing it with the learned potential PET-OMat"}, "ground_state": {"method": "r²SCAN", "program": "our DFT code", "energy_above_hull_meV_per_atom": 0, "magnetic_order": "none"}, "notes_on_the_results": {"notes": ["The supercell has 70 atoms, and its images lie 11.2 Å apart. In that cell, at one mean-value k-point, away from Γ, VASP relaxed five starting distortions with PBEsol, in which none bound the electron, and then the likeliest of them with r²SCAN. In r²SCAN, at that k-point, the undistorted cell's lowest empty orbital is 57% on Y, 18% on Ag, 16% on S and 10% on Sr, counting only what lies within spheres about the atoms, which would miss much of it if it is s-like.", "No self-trapped electron was found. From the likeliest starting structure it spread too far to count as localised in both functionals, even when the forces that it exerts on the atoms were artificially increased. So the trapping energy is given as 0. A large polaron, wider than the cell, isn't ruled out."]}, "run_times": {"this_property": ["Our DFT code, r²SCAN single point (14 atoms, 36 k-points): 16 s on 4 vCPUs (Intel Xeon Platinum 8488C).", "Our DFT code, r²SCAN DFPT Γ-point phonons, permittivity and Born charges with their ground state (14 atoms, 60 k-points, further k-points of its own for the field's response): 82 s on 16 vCPUs (AMD EPYC).", "pydefect, finite-size charge corrections: 2 s on 4 vCPUs (AMD EPYC)."]}}